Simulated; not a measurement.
{"formula": "Ni2Zn2Al", "space_group": "Imma", "property": "electric field gradients and quadrupole couplings", "method": {"name": "r²SCAN", "program": "our DFT code", "known_error": "In our tests on 74 crystals, 83 quadrupole couplings of various elements lay typically 10% from the measured ones, and within 25% four times in five, though small ones can be far off."}, "notes": ["The gradients are for atoms at rest. Vzz is the tensor's principal value of largest size. A coupling is the size of eQVzz/h, for the isotope's tabulated quadrupole moment Q (Stone, IAEA, INDC(NDS)-0833, 2021). A site's number counts its element's sites in the structure's order.", "The gradient at Ni is less sure than the known error says. In our repeats of gradients over 0.3 × 10²¹ V/m² that passed our other checks, our DFT code's and VASP's sizes differed by over a quarter at 17 of 48 sites of Ni and 12 of 44 of Ir, against 4% of all others."], "caution": "Some of these results are doubtful; see the notes after them.", "structure": {"cell": {"a": 4.087, "b": 5.296, "c": 12.253}, "sites": [["Ni", "8h", 0, 0.0016, 0.1694], ["Zn", "4e", 0, 0.25, 0.347], ["Zn", "4e", 0, 0.25, 0.9988], ["Al", "4e", 0, 0.25, 0.6641]], "relaxed_in": "r²SCAN", "starting_structure": "a calculated one from the Alexandria database"}, "values": {"sites": {"Ni": {"Vzz_1e21_V_per_m2": -1.71, "asymmetry": 0.45, "isotope": "61Ni", "quadrupole_coupling_size_MHz": 6.71, "highest_NQR_line_MHz": 3.47}, "Zn1": {"Vzz_1e21_V_per_m2": 6.05, "asymmetry": 0.68, "isotope": "67Zn", "quadrupole_coupling_size_MHz": 17.8, "highest_NQR_line_MHz": 4.97}, "Zn2": {"Vzz_1e21_V_per_m2": -9.52, "asymmetry": 0.92, "isotope": "67Zn", "quadrupole_coupling_size_MHz": 28.1, "highest_NQR_line_MHz": 7.53}, "Al": {"Vzz_1e21_V_per_m2": 2.61, "asymmetry": 0.45, "Vzz_axis": "along c", "isotope": "27Al", "quadrupole_coupling_size_MHz": 9.24, "highest_NQR_line_MHz": 2.67}}}, "ground_state": {"method": "r²SCAN", "program": "our DFT code", "energy_above_hull_meV_per_atom": 62, "magnetic_order": "none"}, "notes_on_the_results": {"notes": ["By Löwdin's projections, Al's p orbital along the axis of Vzz holds 0.84 electrons, and the two across it 1.00 each on average. These counts move charge from anions to cations, so they compare only between sites with like neighbours, and to about 0.03 electron. In our tests an imbalance of under 0.2 electron followed the gradient poorly.", "At Ni, Zn1 and Zn2, a coarser mesh of k-points may change the gradient by up to a quarter, or by 0.04 × 10²¹ V/m² where it is small.", "Where the asymmetry is near 1, Vzz's sign and axis say little."]}, "run_times": {"this_property": ["Our DFT code, r²SCAN single point with electric field gradients, 2 runs (10 atoms): 16 s (1,536 k-points) and 29 s (3,000 k-points) on 16 vCPUs (AMD EPYC).", "Our DFT code, r²SCAN single point (10 atoms, 648 k-points): 36 s on 4 vCPUs (AMD EPYC).", "Together these used 14 vCPU-minutes."]}}